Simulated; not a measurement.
{"formula": "Li2Mn(SO4)2", "space_group": "P2_1/c", "property": "surface energy and band edges", "of": {"face": "(0 1 0)", "termination": "O (out of LiO2), with SO at 1.33 Å, LiO (out of LiO2) at 1.85 Å and O at 2.29 Å beneath it as cut"}, "method": {"name": "r²SCAN+U (U = 1.7 eV on Mn) on a slab, with HSE06 for the band edges that are marked so", "program": "dft", "known_error": "Magnets with a gap are untested, and on ten faces of other crystals ionisation energies were on average 0.8 eV too low in r²SCAN and 0.4 eV off in HSE06, and up to 1.7 and 1.1 too low. No slab in those tests had a U."}, "notes": ["The slab was started in the crystal's magnetic order, and no other was tried at the face.", "The band edges are the crystal's own, and leave out the face's states in the gap.", "The moments are sizes, for each element's outermost atoms, however deep those lie. Each is within a sphere whose radius is about 0.4 of its atom's shortest bond, so a change in that bond at the face changes the value by that alone.", "The cut isn't flat, but goes round some atoms.", "The cut breaks 15.9 Li–O (1.98 to 2.30 Å) and 5.3 Mn–O (2.20 Å) bonds per nm², for the two new faces together.", "With a U, the d or f electrons at a face may have several states, and no other was sought.", "The slab is bare and stoichiometric. A learned potential (PET-OMat) chose its cut and starting positions, from which r²SCAN+U relaxed it, with its middle held. A reconstruction may have been missed.", "The remaining notes are on the crystal's structure and ground state.", "In our tests on oxides of divalent Mn or Ni, the gap in r²SCAN with a U was mostly too narrow, by up to 1.8 eV.", "r²SCAN+U can choose the wrong magnetic order, or give one to a crystal that really has none."], "values": {"surface_energy_J_per_m2": 0.78, "ionisation_energy_eV": 7.97, "electron_affinity_eV": 2.73, "ionisation_energy_hse06_eV": 8.76, "electron_affinity_hse06_eV": 2.39, "gap_at_face_eV": 4.47, "filled_surface_states_above_valence_top_eV": 0.78, "tensile_surface_stress_averaged_over_directions_N_per_m": -0.4, "outer_atoms_move_out_from_slab_middle_A": {"O": -0.41}, "moment_within_spheres_of_topmost_atoms_μB": {"Mn": 4.13}, "their_moment_within_spheres_in_the_crystal_μB": {"Mn": 4.26}}, "structure": {"cell": {"a": 4.991, "b": 8.321, "c": 8.852, "beta": 121.07}, "sites": [["Li", "4e", 0.0181, 0.1305, 0.6047], ["Mn", "2a", 0, 0, 0], ["S", "4e", 0.3315, 0.6976, 0.2984], ["O", "4e", 0.1768, 0.5857, 0.1494], ["O", "4e", 0.1914, 0.6392, 0.7456], ["O", "4e", 0.2886, 0.6467, 0.4449], ["O", "4e", 0.3295, 0.2037, 0.1372]], "relaxed_in": "r²SCAN+U (U = 1.7 eV on Mn)", "starting_structure": "a calculated one from the Materials Project", "slab": {"atoms": 78, "thickness_A": 25.0, "surface_cell": {"a": 4.99, "b": 7.59, "gamma": 86.8}}}, "ground_state": {"method": "r²SCAN+U", "program": "dft", "energy_above_hull_meV_per_atom": 0, "magnetic_order": "antiferromagnetic"}, "run_times": {"this_property": ["The learned potential PET-OMat, first guess at the structure, which DFT may not use (26 atoms): 12 s on 4 vCPUs (AMD EPYC).", "The learned potential PET-OMat, screening and relaxations of candidate slabs, 4 runs: from 1.7 min (at most 96 atoms, 1 face) to 12 min (at most 96 atoms, 11 faces) on 16 vCPUs, summing to 22 min.", "r²SCAN+U relaxation in a fixed cell, 6 runs (spin-polarised, cell with vacuum): from 63 s (52 atoms, 8 k-points, 6 steps) to 2.2 min (78 atoms, 12 k-points, 8 steps) on 16 vCPUs (AMD EPYC), summing to 10 min.", "r²SCAN+U single point, 12 runs (spin-polarised): from 10 s (26 atoms, 45 k-points) to 1.9 min (130 atoms, 9 k-points, cell with vacuum) on 16 vCPUs (AMD EPYC), summing to 8.2 min.", "r²SCAN+U single point with band energies, 5 runs (spin-polarised): from 8 s (26 atoms, 20 k-points, bands at 1 k-point) to 3.3 min (130 atoms, 9 k-points, bands at 20 k-points, cell with vacuum) on 16 vCPUs (AMD EPYC), summing to 8.3 min.", "HSE06 single point with band energies (26 atoms, 20 k-points, bands at 8 k-points, spin-polarised): 49 s on 16 vCPUs (AMD EPYC).", "HSE06 single point, 3 runs (spin-polarised, cell with vacuum): from 1.7 min (52 atoms, 6 k-points) to 3.4 min (78 atoms, 4 k-points) on 16 vCPUs (AMD EPYC), summing to 7.5 min.", "Together these used 15 vCPU-hours.", "These runs were for 3 cuts of its faces together."]}}